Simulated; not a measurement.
{"formula": "CsAuCl4", "space_group": "C2/c", "property": "Mössbauer parameters", "of": {"nucleus": "197Au"}, "method": {"name": "r²SCAN+rVV10", "program": "dft", "known_error": "Those of linear gold(I) were 11 to 38% too small, and those of square-planar gold(III) up to 1.9 mm/s off, most of all where the measured one is near zero."}, "notes": ["Spin–orbit coupling is left out, which can move the gradients at and beside Au. In our tests it moved some heavy elements' by next to nothing, and Bi's in Bi₂Se₃ by over half.", "The remaining notes are on the crystal's structure and ground state.", "In our tests on compounds of Rh, Ir, Pd, Pt or Au with oxygen or a halogen, the gap in r²SCAN+rVV10 was typically 30 to 50% narrower than HSE06's, which may itself be too wide."], "caution": "The crystal's structure or ground state is in some doubt; see the notes after the results.", "values": {"sites": {"Au": {"isomer_shift_mm_per_s": null, "quadrupole_splitting_mm_per_s": -0.32, "Vzz_1e21_V_per_m2": -2.78, "asymmetry": 0.71, "Vzz_axis": "towards a neighbouring Cl"}}}, "structure": {"cell": {"a": 13.476, "b": 6.176, "c": 9.123, "beta": 107.97}, "sites": [["Cs", "4e", 0, 0.158, 0.25], ["Au", "4c", 0.25, 0.25, 0], ["Cl", "8f", 0.0782, 0.3471, 0.9414], ["Cl", "8f", 0.2172, 0.0507, 0.6283]], "relaxed_in": "r²SCAN+rVV10", "starting_structure": "a calculated one from the Materials Project"}, "ground_state": {"method": "r²SCAN+rVV10", "program": "dft", "energy_above_hull_meV_per_atom": 0, "magnetic_order": "none"}, "notes_on_the_results": {"notes": ["The parameters are for atoms at rest. Velocities are for the γ ray of 77.3 keV. The splitting has the sign of eQVzz, for the ground level's tabulated quadrupole moment Q of +547 mb (Stone, IAEA, INDC(NDS)-0833, 2021).", "At Au the isomer shift comes out as +0.63 mm/s.", "By Löwdin's projections in the DFT code, Au's d orbitals hold 9.23 electrons, and dxy + dx²−y² − (dxz + dyz)/2 − dz² is +0.29, with z along the axis of Vzz. These counts move charge from anions to cations, so they compare only between sites with like neighbours, and to about 0.03 electron. A positive imbalance makes Vzz more positive, but uneven p orbitals, which aren't counted, often outweigh it.", "The isomer shift is against a source in Pt, from the density at the nucleus by a straight line that is fitted to the measured shifts of 12 sites. It misses those by nearly a fifth of their range, so the shift isn't given as a value.", "The remaining notes are on the crystal's structure and ground state.", "Learned potentials relaxed some other structures of this formula and put them higher, and DFT didn't calculate them, so one may still be lower."]}, "run_times": {"this_property": ["r²SCAN+rVV10 single point with electric field gradients (12 atoms, 120 k-points): 20 s on 4 vCPUs (Intel Xeon).", "r²SCAN+rVV10 single point (12 atoms, 120 k-points): 12 s on 16 vCPUs (AMD EPYC).", "Together these used 4.5 vCPU-minutes."]}}